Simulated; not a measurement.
{"formula": "Yb2MgRuO6", "space_group": "R-3", "property": "Bader charges", "method": {"name": "r²SCAN, with Bader's analysis of the density", "program": "our DFT code", "known_error": "In our tests on over 100 crystals, our DFT code's and VASP's mean charges of an element differed by 0.01 e in the median, and by about 0.3 e at most, in perchlorates, where our DFT code's match a calculation with all the electrons."}, "notes": ["A Bader charge is not an oxidation state: in a salt it's usually smaller, and in an alloy it also counts how the atoms share the space.", "Our own script averages the atoms' charges, and gives any maximum of the density on a bond between two like atoms of a non-metal or metalloid to those atoms.", "The values leave out spin–orbit coupling.", "The remaining notes are on the crystal's structure and ground state.", "r²SCAN binds trivalent Yb too weakly, by about 0.6 eV for each Yb atom beyond its usual error, and divalent YbCl₂ by 0.4, in our tests against measurement. It also puts Yb's filled 4f levels too high, which narrows the gap of a compound of divalent Yb or closes it.", "Beside the open 4f shell of trivalent Ce, Eu or Yb, the gap in r²SCAN usually opens at the 4f levels, and was 4 to 8 times too narrow in our tests on five oxides.", "The magnetic orders were compared without spin–orbit coupling, which is strong on Ru, and can change which is lowest.", "r²SCAN can choose the wrong magnetic order, or give one to a crystal that really has none."], "structure": {"cell": {"a": 5.522, "c": 13.058}, "sites": [["Yb", "6c", 0, 0, 0.2708], ["Mg", "3a", 0, 0, 0], ["Ru", "3b", 0, 0, 0.5], ["O", "18f", 0.0182, 0.4089, 0.2532]], "relaxed_in": "r²SCAN", "starting_structure": "a calculated one from the Alexandria database"}, "values": {"mean_charges_e": {"Yb": 2.03, "Mg": 1.76, "Ru": 1.99, "O": -1.3}, "mean_basin_volumes_Å3": {"Yb": 13.0, "Mg": 4.5, "Ru": 9.8, "O": 12.5}}, "ground_state": {"method": "r²SCAN", "program": "our DFT code", "energy_above_hull_meV_per_atom": 75, "magnetic_order": "antiferromagnetic"}, "run_times": {"this_property": ["Our DFT code, r²SCAN single point with Bader charges (20 atoms, 500 k-points, spin-polarised): 5.8 min on 16 vCPUs (AMD EPYC)."]}}